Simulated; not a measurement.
{"formula": "Yb3P2S8", "space_group": "P-3m1", "property": "orbital make-up of the electronic states", "method": {"name": "r²SCAN+rVV10, with Löwdin's projections of the states", "program": "our DFT code", "known_error": "In our tests on 61 crystals, our DFT code and VASP agreed within 0.05 eV on a centre and 1 point on a share nine times in ten, but another choice of orbitals often changes a share by 10 to 60% of itself, and typically moves a centre by 0.1 eV, or by 0.3 for an early metal's d and 0.7 for a metal's p."}, "notes": ["Our DFT code projects the states on free atoms' orbitals, made orthogonal by Löwdin's method, and our own script averages over energy, so counts and shares are approximate.", "A shell's centre is the mean energy of the middle 80% of its filled states, over all its element's atoms, and its marks are the means around their 10% and 90% points. Its count includes its share of the bonds, so a formally empty shell has one too.", "Energies are from the Fermi level, and states are counted down to −12 eV, or −17 for Yb 5d, P 3p and S 3p. A shell may have gaps between its marks, so its centre is a mean and needn't be a level. Weight in a distant band can pull a mark far out, and the centre too.", "Densities of states are of both spins, and are converged to about 5%, except beside narrow peaks and in dips. Those at the Fermi level are averaged over about 0.1 eV, so beside a steep edge they take in its tail.", "Most metals' empty p shells aren't projected on, so their neighbours' counts and shares take in part of that weight.", "The d shell of Yb is wide enough to take in part of the neighbours' states, so its weight in the filled states and at the Fermi level can be too high.", "These states are calculated without spin–orbit coupling, which would split Yb 4f.", "The remaining notes are on the crystal's structure and ground state.", "r²SCAN binds trivalent Yb too weakly, by about 0.6 eV for each Yb atom beyond its usual error, and divalent YbCl₂ by 0.4, in our tests against measurement."], "caution": "The crystal's structure or ground state is in some doubt; see the notes after the results.", "structure": {"cell": {"a": 8.186, "c": 5.94}, "sites": [["Yb", "3e", 0.5, 0, 0], ["P", "2d", "1/3", "2/3", 0.3929], ["S", "2d", "1/3", "2/3", 0.7522], ["S", "6i", 0.1953, 0.8047, 0.2853]], "relaxed_in": "r²SCAN+rVV10", "starting_structure": "a calculated one from the Open Quantum Materials Database"}, "values": {"filled_shells": {"Yb 5d": {"electrons_per_atom": 1.4, "centre_eV": null, "lower_mark_eV": null, "upper_mark_eV": -2.6}, "Yb 4f": {"electrons_per_atom": 13.8, "centre_eV": -0.15, "lower_mark_eV": -0.3, "upper_mark_eV": 0.0}, "P 3p": {"electrons_per_atom": 2.8, "centre_eV": null, "lower_mark_eV": null, "upper_mark_eV": -6.6}, "S 3p": {"electrons_per_atom": 4.5, "centre_eV": -4.34, "lower_mark_eV": -7.2, "upper_mark_eV": -2.9}}, "states_at_the_fermi_level_per_eV_per_atom": null, "mean_states_per_eV_per_atom_in_ranges_from_the_fermi_level": {"−1.5 to 0 eV": 2.15, "−0.3 to 0 eV": 10.47, "0 to 0.3 eV": 0.12, "0 to 1.5 eV": 0.21}, "shares_at_the_fermi_level_percent": {"Yb 4f": 97, "S 3p": 2, "Yb 5d": 1}, "states_at_the_fermi_level_per_eV_per_atom_of_its_element": null}, "ground_state": {"method": "r²SCAN+rVV10", "program": "our DFT code", "energy_above_hull_meV_per_atom": 101, "magnetic_order": "none"}, "notes_on_the_results": {"notes": ["Part of Yb 5d lies far down, among the s bands, which pull its lower mark down to −14.7 eV, and can pull its centre too, which comes out at −6.31 eV, so neither is given as a value.", "Part of P 3p lies far down, among the s bands, which pull its lower mark down to −14.8 eV, and can pull its centre too, which comes out at −9.29 eV, so neither is given as a value.", "No value is given for the states at the Fermi level, since the states vary too steeply with energy there for an average to describe them.", "Within 1.5 eV of the Fermi level the density of states, per eV and atom and averaged over about 0.1 eV, is highest (11.84) at −0.15 eV. It stays above half of that from −0.28 to −0.03 eV. Unaveraged, it is under 0.002, as in a gap or a very light band, from about −2.58 to −0.43 eV.", "The remaining notes are on the crystal's structure and ground state.", "r²SCAN puts ytterbium's filled 4f states too high, which often closes a gap. In that functional the crystal's electrons nearly fill whole bands, so the real one may well be a semiconductor."]}, "run_times": {"this_property": ["Our DFT code, r²SCAN+rVV10 single point with density of states (13 atoms, 150 k-points, 1,100-point k-mesh for the density of states): 38 s on 16 vCPUs (Intel Xeon)."]}}